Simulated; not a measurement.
{"material": "amorphous Al₆₇Ba₃₃ oxide", "nominal_atomic_percent": {"Al": 28.69, "Ba": 14.13, "O": 57.17}, "how_its_cells_were_made": "The learned potential PET-MAD-S 1.6 cooled 6 melts of about 99 atoms (starting temperature 3600 to 4300 K) at 80 to 95 K/ps, with its pressure corrected to DFT's, to 45% of their starting temperature, and then to 300 K in a few ps. VASP, in r²SCAN+rVV10 without spin, then relaxed each glass's atoms and volume at 0 K. Springs kept the hot anions from pairing. So fast a quench leaves more disorder than a real glass has, and the composition may really crystallise or unmix.", "cell": "Number 3 of 6. One cell's values scatter about the glass's.", "atoms_in_the_cell": {"Al": 28, "Ba": 14, "O": 56}, "structure": {"method": "A learned potential's quench, last relaxed in r²SCAN+rVV10 by our DFT code.", "cubic_cell_side_angstrom": 11.524, "positions_angstrom": {"Al": [[3.64, 8.15, 10.47], [3.69, 8.81, 3.6], [1.1, 11.33, 5.71], [8.85, 2.27, 1.8], [7.32, 4.2, 3.74], [10.65, 1.8, 7.36], [1.64, 11.23, 2.84], [5.27, 2.82, 4.49], [0.57, 8.35, 10.07], [3.84, 2.53, 10.45], [1.73, 8.6, 1.28], [6.59, 3.57, 8.96], [8.72, 8.26, 7.45], [6.74, 9.08, 3.03], [7.93, 7.34, 4.97], [6.52, 1.68, 11.45], [6.48, 10.26, 5.65], [8.93, 8.35, 10.27], [9.28, 2.84, 10.2], [7.63, 1.87, 6.24], [1.39, 6.09, 2.86], [11.3, 10.0, 7.45], [8.58, 5.84, 9.75], [2.14, 6.84, 8.25], [6.56, 9.85, 11.25], [3.74, 5.03, 9.89], [3.92, 11.5, 5.11], [1.24, 7.9, 5.35]], "Ba": [[4.85, 0.03, 1.86], [9.42, 10.96, 4.51], [4.41, 5.99, 5.15], [2.67, 2.91, 7.33], [10.75, 5.46, 7.28], [10.62, 11.32, 0.41], [3.32, 10.71, 8.48], [0.39, 4.77, 11.39], [9.89, 7.19, 1.83], [7.96, 11.45, 8.77], [11.07, 2.87, 4.05], [3.13, 3.28, 2.21], [5.25, 6.51, 1.6], [5.73, 7.42, 8.3]], "O": [[6.89, 2.47, 7.68], [4.14, 6.48, 10.77], [10.62, 8.53, 10.99], [9.7, 4.5, 9.83], [6.36, 9.29, 1.37], [9.43, 7.14, 8.82], [2.9, 8.08, 4.94], [7.38, 0.11, 6.27], [8.25, 8.27, 3.48], [7.68, 8.79, 8.85], [5.13, 9.08, 10.45], [3.13, 10.54, 3.78], [9.18, 7.11, 6.15], [2.26, 0.92, 1.82], [7.15, 5.24, 8.91], [0.79, 9.93, 1.98], [4.91, 3.71, 9.49], [6.26, 0.04, 10.85], [3.35, 8.6, 1.9], [9.83, 1.06, 2.62], [0.64, 9.6, 8.86], [0.18, 3.09, 6.87], [0.93, 6.7, 9.52], [7.47, 2.67, 10.28], [5.64, 3.99, 3.14], [9.64, 9.73, 7.27], [3.26, 8.11, 8.72], [9.82, 2.47, 0.29], [11.5, 0.23, 7.03], [2.06, 8.77, 11.06], [7.15, 8.6, 6.11], [5.35, 8.2, 3.68], [8.34, 9.84, 11.07], [7.0, 2.87, 4.94], [9.97, 1.73, 9.01], [0.61, 0.31, 4.15], [4.02, 3.59, 5.38], [8.31, 6.86, 11.16], [3.14, 1.41, 9.4], [6.76, 10.54, 3.93], [1.26, 6.91, 6.78], [3.2, 5.44, 8.27], [3.13, 5.83, 2.98], [0.95, 7.03, 1.38], [2.63, 0.44, 6.19], [4.87, 2.2, 0.28], [0.46, 6.99, 4.07], [0.69, 9.57, 5.93], [4.84, 10.44, 6.15], [4.69, 1.22, 4.17], [0.71, 4.5, 2.45], [7.3, 1.6, 1.44], [9.38, 1.86, 6.13], [2.78, 3.92, 10.88], [7.26, 5.81, 4.44], [8.73, 3.77, 2.78]]}}, "density": {"method": "The volume that VASP's r²SCAN+rVV10 gave after the learned potential's quench.", "known_error": "It was 4% from the measured density (root mean square) in 45 oxide glasses and dense films.", "g_per_cm3": 3.88}, "thermal_conductivity": {"method": "Calculated by the harmonic theory of Allen and Feldman, in r²SCAN+rVV10 without spin, by our plane-wave PAW DFT code. That relaxed the cell's atoms again at its volume, to 0.003 eV/Å, and found its force constants by perturbation theory, at 500 eV and Γ. They were interpolated to 4×4×4 wavevectors, with the long-ranged forces of the Born charges. A mode's diffusivity sums its couplings to the others by the heat flux, and we gave that sum's delta function a Gaussian's standard deviation of 1.2 meV, which is four spacings of the lower half of the modes. The modes have Bose–Einstein statistics, and the structure is frozen at every temperature. Anharmonicity, the long free paths of sound waves, any electrons' heat and a film's interfaces are left out.", "known_error": "It usually reads low, and it failed its check on films. For about 55 bulk oxide glasses at room temperature, it gave a median 0.8 of the measured value, and 0.65 to 1.1 for eight in ten. About a quarter of those were measured as diffusivities, which we multiplied by our own heat capacities. For 19 oxide and nitride films the median was 0.8 too, but that range was 0.5 to 1.6, and it predicted the changes between one laboratory's films no better than assuming none. In–Zn and In–Ga–Zn oxides read 0.45 to 0.75, and no oxide of Hf or Zr could be checked. Other temperatures are nearly unchecked, and the cold values can be much lower still, as Si₃N₄'s was at 100 K.", "at_300_k_w_per_m_k": 0.683, "along_x_y_and_z_at_300_k_w_per_m_k": [0.613, 0.737, 0.699], "by_temperature_w_per_m_k": {"100 K": 0.34, "150 K": 0.473, "200 K": 0.567, "250 K": 0.634, "300 K": 0.683, "400 K": 0.746, "500 K": 0.782, "600 K": 0.804}}, "dielectric_response": {"method": "Perturbation theory in r²SCAN+rVV10 by our DFT code, on a shifted 2×2×2 mesh, with the ions' part from the harmonic modes at Γ. One soft mode can dominate that part in a cell.", "known_error": "These weren't themselves checked against measurements. In 356 oxide cells both constants were a median 2% above those of a method in VASP, whose static constant erred by about 25% against measured oxides. That one was 1.6 to 1.8 times too high for five of nine films with much La or Zr, and only 0.4 to 0.6 of the four highest measured constants, those of Nb₂O₅, SrTa₂O₆, LaLuO₃ and a bismuth borate.", "electronic_dielectric_constant": 2.85, "static_dielectric_constant": 10.7, "mean_born_charges_e": {"Al": 2.51, "Ba": 2.6, "O": -1.9}}, "run_times": ["r²SCAN+rVV10 relaxation, perturbation theory with a field and Allen–Feldman sums in our DFT code (98 atoms): 464 s on 16 vCPUs (AMD EPYC)."]}